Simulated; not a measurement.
{"formula": "HfCoRhCu", "space_group": "Pmmm", "property": "optical response and colour of a metal", "method": {"name": "r²SCAN", "program": "dft", "known_error": "In our tests on 21 metals, its reflectance near 633 nm missed the measured one by 4 percentage points in the median, but by 19 to 28 in copper, TiN and AuAl₂, and in an earlier test by 38 in VN."}, "notes": ["The spectrum is that of independent particles, without local fields or spin–orbit coupling. The free electrons' damping isn't calculated, but taken as 0.1 eV. The transitions between bands are smeared by 0.1 eV, and their lifetimes, which would smooth peaks and dips, are left out.", "A reflectance is a flat surface's at normal incidence, and the colour is that of its mirror reflection in daylight. They and ε are means over polarisations. The film is free-standing and has that mean ε, and the sunlight is AM1.5G. The sphere is far smaller than the wavelength, and a value for a range is a mean over photon energy.", "r²SCAN puts the filled d bands of Cu too high, so any transitions from them begin too low, in a true metal by some tenths of an eV. These are the figures of the magnetic order that is given, and can change much with that order. The plasma energy and colour can be far off if the moments are false.", "The lowest plasmon is taken as the first energy at which ε₁ rises through zero with an ε₂ under 2, or under 5 if that zero is sharp. The strongest peak of energy loss can lie far higher. Over 8 eV ε₁ often grazes zero, so the plasmon can be many eV wide, and another zero could have counted. Its energy hasn't been tested against measurement.", "The remaining notes are on the crystal's structure and ground state.", "r²SCAN puts the magnetic metals Cr, Fe and Co too low in energy beside many of their compounds, so one that has been made can seem unstable, most of all where that element is among its competing phases.", "r²SCAN can give a metal moments that are too large, or that the real one lacks, and can choose the wrong order."], "values": {"unscreened_plasma_energy_of_free_electrons_eV": 3.8, "least_unscreened_plasma_energy_over_polarisations_eV": 2.9, "polarisation_of_plasmon_and_onset": "along c", "lowest_plasmon_eV": 15.64, "interband_onset_eV": null, "reflectance_percent": {"450 nm": 60, "550 nm": 59, "633 nm": 58, "650 nm": 58}, "permittivity_at_633_nm": {"ε1": 16, "ε2": 34}, "interband_ε2": {"0.5 eV": 20, "0.75 eV": 19, "1 eV": 18, "1.25 eV": 20, "1.5 eV": 24, "2 eV": 34, "3 eV": 22, "5 eV": 8.8}, "colour_CIELAB": {"L*": 81, "a*": -1, "b*": -1, "C*": 1}, "sunlight_absorbed_by_an_opaque_piece_percent": 44, "daylight_through_a_10_nm_film_percent": 11, "width_of_hyperbolic_range_eV": 0.0, "absorption_of_a_small_sphere_in_water_um2_per_um3": {"400 to 700 nm": 8.6, "700 to 1350 nm": 3.0}, "mean_interband_ε2_from_800_to_2500_nm": 20}, "structure": {"cell": {"a": 3.635, "b": 3.903, "c": 3.904}, "sites": [["Hf", "1a", 0, 0, 0], ["Co", "1f", 0.5, 0.5, 0], ["Rh", "1d", 0.5, 0, 0.5], ["Cu", "1g", 0, 0.5, 0.5]], "relaxed_in": "r²SCAN", "starting_structure": "a calculated one from the Alexandria database"}, "ground_state": {"method": "r²SCAN", "program": "dft", "energy_above_hull_meV_per_atom": 86, "magnetic_order": "ferromagnetic"}, "notes_on_the_results": {"notes": ["The free electrons' plasma energy is 3.80 eV (2.9 along a, 4.0 along b and 4.4 along c). The plasmon is given for light polarised along c, where the crystal conducts best. That polarisation's ε₁ first rises through zero at 0.83 eV, but with an ε₂ of 19 that is too damped to count as a plasmon. The lowest zero that is sharp, or has little loss, is the plasmon at 15.64 eV.", "Up to 8 eV, the mean ε₂ of the transitions between bands has a local peak of 36 at 2.2 eV. For light polarised along c, the ε₂ of the transitions between bands is already over 1 at 0.3 eV, the lowest energy that is looked at, so no onset is given. A clear window, in which it stays under 1 just above the plasmon, is looked for only where the plasmon lies under 5 eV.", "At 633 nm, depending on the polarisation, it reflects 60% along a, 58% along b and 56% along c, a contrast of 4 points.", "The absorption of a small sphere of it in water has no strong, clear peak between 0.5 and 5 eV, but rises to 61 μm² per μm³ by 5 eV. The sphere's plasmon needs ε₁ near −3.5 and a small ε₂.", "From 2.36 eV to 2.76 eV, ε₁ is negative for one polarisation and positive for another, and that is the widest of several such stretches. But to count as hyperbolic it has to be larger in size than ε₂ in both, and no such range is 0.05 eV wide. Within that stretch it comes nearest at 2.58 eV, where ε is −3.6 + 34i along a, −2.1 + 29i along b and 2.9 + 29i along c."]}, "run_times": {"this_property": ["r²SCAN single point with independent-particle optics (4 atoms, 3,744 k-points, 1,872-point k-mesh for the optics, 73 bands, k·p interpolation between the k-points, spin-polarised): 64 s on 16 vCPUs (AMD EPYC)."]}}